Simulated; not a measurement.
{"material": "amorphous Si₇₀N₃₀ at 2.320 g/cm³", "nominal_atomic_percent": {"N": 30.0, "Si": 70.0}, "how_its_cells_were_made": "Learned potentials (NEPs) cooled 6 melts of about 100 atoms (starting temperature 2900 to 3300 K) at 5.1 to 5.8 K/ps, at the stated density. Of several coolings of each, the amorphous one of lowest energy was annealed by the learned potential PET-MAD. The amorphous ones were 6 from NEP89. VASP, in r²SCAN+rVV10 without spin, then relaxed each glass's atoms at 0 K. Springs hindered gas molecules from forming while it was hot. The density is an input. So fast a quench leaves far more dangling bonds than a real film has, and the composition may really crystallise or unmix.", "cell": "Number 1 of 6. One cell's values scatter about the glass's.", "atoms_in_the_cell": {"N": 30, "Si": 70}, "structure": {"method": "A learned potential's quench, last relaxed in r²SCAN+rVV10 by our DFT code.", "cubic_cell_side_angstrom": 11.953, "positions_angstrom": {"N": [[8.12, 1.88, 0.21], [5.19, 5.9, 10.94], [0.5, 0.9, 1.44], [6.22, 7.06, 1.36], [10.76, 2.6, 8.42], [10.49, 4.39, 4.05], [0.04, 5.76, 11.0], [11.9, 3.78, 1.31], [4.63, 4.85, 1.53], [3.86, 7.34, 2.79], [7.09, 4.07, 11.69], [2.75, 0.71, 3.17], [7.57, 11.23, 11.42], [1.4, 8.35, 1.79], [9.0, 8.86, 10.68], [3.05, 3.67, 3.56], [0.47, 2.39, 10.82], [2.48, 2.93, 0.78], [9.7, 11.7, 1.36], [10.12, 0.76, 10.63], [2.0, 5.65, 1.38], [10.5, 2.14, 3.04], [10.8, 9.12, 1.01], [4.94, 2.98, 11.38], [6.23, 8.67, 11.06], [11.15, 6.37, 1.52], [9.21, 4.39, 1.54], [9.86, 3.69, 10.84], [8.04, 9.23, 1.32], [3.62, 7.82, 0.11]], "Si": [[0.83, 5.27, 7.31], [0.85, 9.35, 7.17], [3.02, 1.99, 4.08], [0.94, 11.19, 8.7], [5.23, 6.2, 2.49], [3.82, 3.57, 6.96], [3.46, 2.14, 11.48], [7.51, 0.48, 7.27], [11.67, 7.94, 1.99], [0.22, 9.73, 4.9], [10.41, 2.71, 4.75], [4.9, 9.35, 5.67], [9.15, 5.28, 6.87], [8.57, 8.98, 8.95], [8.63, 3.52, 0.16], [7.67, 9.51, 11.62], [11.83, 7.34, 8.13], [3.73, 8.8, 3.7], [1.73, 9.77, 2.85], [1.58, 1.27, 7.7], [5.89, 4.04, 7.91], [4.04, 7.64, 8.67], [4.95, 10.99, 9.12], [10.23, 5.42, 10.69], [7.83, 7.59, 1.87], [7.09, 6.86, 8.14], [5.25, 11.59, 6.82], [1.88, 6.4, 5.47], [8.9, 0.4, 11.89], [9.41, 10.82, 7.72], [10.11, 5.91, 4.82], [2.94, 8.24, 6.66], [11.84, 7.46, 4.35], [5.74, 5.65, 4.69], [2.69, 7.26, 1.46], [5.99, 0.02, 11.09], [9.58, 6.74, 8.64], [9.17, 3.12, 7.85], [10.79, 2.34, 10.18], [5.49, 4.52, 11.95], [3.52, 4.78, 4.92], [10.73, 11.28, 9.75], [6.56, 7.6, 5.83], [10.54, 3.75, 2.42], [8.4, 7.62, 4.25], [3.01, 4.23, 1.81], [9.55, 10.02, 1.83], [2.71, 8.27, 10.59], [4.65, 5.52, 9.33], [8.37, 2.2, 5.82], [7.2, 2.32, 8.87], [0.41, 7.43, 10.42], [2.8, 10.61, 10.1], [3.61, 11.78, 0.03], [1.99, 0.0, 1.86], [10.94, 0.58, 2.38], [5.33, 7.41, 11.82], [11.85, 2.87, 7.02], [9.49, 6.05, 0.96], [2.55, 4.48, 8.73], [6.6, 2.31, 11.19], [10.71, 9.16, 11.17], [0.38, 5.36, 0.76], [3.52, 1.35, 6.33], [9.68, 9.66, 4.14], [0.8, 2.44, 0.62], [10.76, 11.65, 4.68], [7.18, 4.29, 5.96], [6.03, 8.89, 9.3], [1.9, 2.48, 9.76]]}}, "density": {"method": "It's an input.", "g_per_cm3": 2.32}, "pressure": {"method": "The static pressure at that density, in r²SCAN+rVV10 by our DFT code.", "known_error": "It was within 1.5 GPa of VASP's in 19 films. It depends on the quench, and isn't a prediction of a deposited film's stress.", "gpa": -4.7}, "thermal_conductivity": {"method": "Calculated by the harmonic theory of Allen and Feldman, in r²SCAN+rVV10 without spin, by our plane-wave PAW DFT code. That relaxed the cell's atoms again at its volume, to 0.003 eV/Å, and found its force constants by perturbation theory, at 500 eV and the k-point (¼, ¼, ¼). They were interpolated to 4×4×4 wavevectors. The long-ranged forces of the Born charges are left out in this cell, and the levels there are smeared by 0.05 eV. A mode's diffusivity sums its couplings to the others by the heat flux, and we gave that sum's delta function a Gaussian's standard deviation of 1.3 meV, which is four spacings of the lower half of the modes. The modes have Bose–Einstein statistics, and the structure is frozen at every temperature. Anharmonicity, the long free paths of sound waves, any electrons' heat and a film's interfaces are left out.", "known_error": "It failed its check, and can read far too low. For 17 films of silicon nitride, silicon and carbon at room temperature, it gave a median 0.7 of the measured value, and 0.4 to 1.0 for eight in ten. It told them apart no better than one constant does. Hydrogenated silicon came out at a third of the measured value, and a bulk diamond-like carbon at under a tenth. Three carbon films read 0.8 to 1.5 at room temperature, and 0.4 to 0.9 at 100 K.", "cautions": ["Some of these results are doubtful; see the notes after them."], "at_300_k_w_per_m_k": 0.793, "along_x_y_and_z_at_300_k_w_per_m_k": [0.867, 0.871, 0.642], "by_temperature_w_per_m_k": {"100 K": 0.411, "150 K": 0.579, "200 K": 0.683, "250 K": 0.75, "300 K": 0.793, "400 K": 0.845, "500 K": 0.872, "600 K": 0.888}, "notes_on_the_results": {"cautions": ["In this cell, halving or doubling the Gaussian changes the value at 100 K by 16%.", "Its response to a field was very uneven, or off by over 10% by the program's estimate, so it was run again without the field."]}}, "notes_on_the_results": {"remarks": ["The cells that count have small voids, as 2% of their volume lies over 2.5 Å from any atom."]}, "run_times": ["r²SCAN+rVV10 relaxation, perturbation theory with a field and Allen–Feldman sums in our DFT code (100 atoms): 799 s on 16 vCPUs (AMD EPYC).", "r²SCAN+rVV10 relaxation, perturbation theory and Allen–Feldman sums in our DFT code (100 atoms): 699 s on 16 vCPUs (AMD EPYC)."]}